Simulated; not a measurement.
{"formula": "Nd5Fe2B6", "space_group": "R-3m", "property": "plasma frequency and Fermi velocity", "method": {"name": "r²SCAN", "program": "Our DFT code and BoltzTraP2 26.3.1", "known_error": "In our tests on 28 metals, its plasma frequencies missed the measured ones by 13% in the median and were mostly too high, most of all in the magnets Fe and FeSn, at 1.7 and 2.6 times the measured."}, "notes": ["BoltzTraP2 interpolated the bands from 365 irreducible k-points. The sums over the Fermi surface are at 300 K, without spin–orbit coupling, averaged over magnetic domains. The plasma frequency is Drude's, unscreened. All electrons are taken to have one mean free path λ, which isn't calculated. Correlations that make electrons heavier are left out.", "These are the figures of the magnetic order that is given, and can change much with that order.", "The remaining notes are on the crystal's structure and ground state.", "Nd is calculated as trivalent, with its 4f electrons held in the core, so their moment and levels are left out. Its PAW file is pslibrary's, regenerated with an added f projector that was set by agreement with VASP.", "r²SCAN puts the magnetic metals Cr, Fe and Co too low in energy beside many of their compounds, so one that has been made can seem unstable, most of all where that element is among its competing phases.", "r²SCAN can give a metal moments that are too large, or that the real one lacks, and can choose the wrong order."], "caution": "The crystal's structure or ground state is in some doubt; see the notes after the results.", "structure": {"cell": {"a": 5.458, "c": 24.889}, "sites": [["Nd", "3a", 0, 0, 0], ["Nd", "6c", 0, 0, 0.2504], ["Nd", "6c", 0, 0, 0.4177], ["Fe", "6c", 0, 0, 0.1205], ["B", "18g", 0.3339, 0, 0.5]], "relaxed_in": "r²SCAN", "starting_structure": "a calculated one from the Materials Project"}, "values": {"plasma_frequency_eV": 1.49, "rms_fermi_velocity_1e5_m_per_s": 1.87, "resistivity_times_mean_free_path_1e-16_ohm_m2": 43.8, "lowest_plasma_frequency_eV": 1.35, "highest_plasma_frequency_eV": 1.56, "resistivity_times_mean_free_path_along_best_axis_1e-16_ohm_m2": 40.9, "resistivity_times_mean_free_path_along_worst_axis_1e-16_ohm_m2": 51.3}, "ground_state": {"method": "r²SCAN", "program": "our DFT code", "energy_above_hull_meV_per_atom": 32, "magnetic_order_without_4f_moments": "antiferromagnetic"}, "notes_on_the_results": {"notes": ["The plasma frequency is 1.56 eV in the ab plane and 1.35 along c, with a root mean square of 1.49. On their own k-mesh, these sums have 0.40 states per eV and atom at the Fermi level.", "The resistivity times λ is 40.9 × 10⁻¹⁶ Ω m² in the ab plane and 51.3 along c, with a harmonic mean of 43.8.", "The remaining notes are on the crystal's structure and ground state.", "Such an estimate is often off by about 15 meV per atom. The estimate rests on a structure that a learned potential relaxed, and DFT didn't.", "In its magnetic order, a distortion shifts atoms by up to 0.01 Å, which is averaged out in the structure that is given."]}, "run_times": {"this_property": ["Our DFT code, r²SCAN single point with band energies, 5 runs (26 atoms, 256 k-points, spin-polarised): from 73 s (bands at 52 k-points) to 2.7 min (bands at 320 k-points) on 16 vCPUs (AMD EPYC), summing to 9.9 min.", "BoltzTraP2, band interpolation and Boltzmann transport, 3 runs (26 atoms, 20 bands): from 4 s (52 irreducible k-points) to 5 s (365 irreducible k-points) on 4 vCPUs (AMD EPYC), summing to 13 s.", "Together these used 2.7 vCPU-hours."]}}